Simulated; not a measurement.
{"formula": "Zn3BeO4", "space_group": "Pmn2_1", "property": "refractive index and optical absorption", "method": {"name": "r²SCAN by independent particles, moved to HSE06's gap, without excitons, local fields, phonons or spin–orbit coupling", "program": "dft", "known_error": "In our tests on 54 crystals with direct gaps over 1.2 eV, it missed the refractive index measured below the gap by 3% on average, while Abbe numbers were about a quarter too high, and absorption near the edge was often only half the measured."}, "notes": ["The onsets share the error of HSE06's gap. In our tests on 31 oxides and halides of Zn, Cd, Ga, In, Ge, Sn or Sb, HSE06's gap was nearly always narrower than the measured one, by 0.55 eV on average.", "The remaining notes are on the crystal's structure and ground state.", "The gap of an oxide of Zn, Cd, In or tetravalent Sn in r²SCAN is often half the real one."], "caution": "The crystal's structure or ground state is in some doubt; see the notes after the results.", "structure": {"cell": {"a": 6.163, "b": 5.35, "c": 5.011}, "sites": [["Zn", "2a", 0, 0.1536, 0], ["Zn", "4b", 0.2476, 0.3283, 0.4978], ["Be", "2a", 0, 0.8273, 0.4965], ["O", "2a", 0, 0.1199, 0.6065], ["O", "2a", 0, 0.8229, 0.1689], ["O", "4b", 0.223, 0.6817, 0.6047]], "relaxed_in": "r²SCAN", "starting_structure": "a calculated one from the Alexandria database"}, "values": {"refractive_index_at_long_wavelengths": 1.86, "electronic_permittivity": 3.48, "refractive_index_at_589_nm": 1.91, "refractive_index_at_589_nm_by_polarisation": {"along a": 1.9, "along b": 1.9, "along c": 1.91}, "birefringence_at_long_wavelengths": 0.014, "birefringence_at_589_nm": 0.014, "abbe_number": 27, "onset_of_direct_absorption_at_1_per_μm_eV": 3.54, "onset_above_band_gap_eV": 0.05, "onset_of_direct_absorption_at_10_per_μm_eV": 4.35, "direct_absorption_at_589_nm_per_μm": 0, "efficiency_of_an_ideal_solar_cell_0.5_μm_thick_by_direct_absorption_percent": 1.1}, "ground_state": {"method": "r²SCAN", "program": "dft", "energy_above_hull_meV_per_atom": 23, "magnetic_order": "none"}, "notes_on_the_results": {"notes": ["Every transition is moved up by 1.27 eV, which makes the least direct gap 3.49 eV, as in HSE06. That is also its band gap.", "The transition across r²SCAN's least direct gap, at Γ, is allowed: its Kane energy 2|p|²/m is 1.59 eV, as a mean over polarisations (4.8 along a, 0.00 along b and 0.00 along c). Another strong transition lies only 0.08 eV higher, and isn't counted.", "Some polarisation reaches 1 per μm at 3.49 eV, and at 3.65 eV all of them do, a spread of 0.16 eV. By axis, it is first reached at 3.49 eV along a, 3.57 eV along b and 3.65 eV along c.", "The remaining notes are on the crystal's structure and ground state.", "Learned potentials relaxed some other structures of this formula and put them higher, and DFT didn't calculate them, so one may still be lower."]}, "run_times": {"this_property": ["HSE06 single point (16 atoms, 64 k-points): 38 s on 16 vCPUs (Intel Xeon).", "r²SCAN single point with independent-particle optics, 2 runs (16 atoms, 96 k-points): 15 s (1 k-point for the optics, 22 empty bands) and 4.8 min (41 empty bands) on 4 vCPUs.", "Together these used 30 vCPU-minutes."]}}